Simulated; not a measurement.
{"formula": "ScMg2Au4Al", "space_group": "R-3m", "property": "optical response and colour of a metal", "method": {"name": "r²SCAN", "program": "dft", "known_error": "In our tests on 21 metals, its reflectance near 633 nm missed the measured one by 4 percentage points in the median, but by 19 to 28 in copper, TiN and AuAl₂, and in an earlier test by 38 in VN."}, "notes": ["The spectrum is that of independent particles, without local fields or spin–orbit coupling. The free electrons' damping isn't calculated, but taken as 0.1 eV. The transitions between bands are smeared by 0.1 eV, and their lifetimes, which would smooth peaks and dips, are left out.", "A reflectance is a flat surface's at normal incidence, and the colour is that of its mirror reflection in daylight. They and ε are means over polarisations. The film is free-standing and has that mean ε, and the sunlight is AM1.5G. The sphere is far smaller than the wavelength, and a value for a range is a mean over photon energy.", "r²SCAN puts the filled d bands of Au too high, so any transitions from them begin too low, in a true metal by some tenths of an eV.", "The lowest plasmon is taken as the first energy at which ε₁ rises through zero with an ε₂ under 2, or under 5 if that zero is sharp. The strongest peak of energy loss can lie far higher. Over 8 eV ε₁ often grazes zero, so the plasmon can be many eV wide, and another zero could have counted. Its energy hasn't been tested against measurement."], "structure": {"cell": {"a": 4.599, "c": 23}, "sites": [["Sc", "3a", 0, 0, 0], ["Mg", "6c", 0, 0, 0.2494], ["Au", "6c", 0, 0, 0.1263], ["Au", "6c", 0, 0, 0.3818], ["Al", "3b", 0, 0, 0.5]], "relaxed_in": "r²SCAN", "starting_structure": "a calculated one from the Alexandria database"}, "values": {"unscreened_plasma_energy_of_free_electrons_eV": 5.87, "least_unscreened_plasma_energy_over_polarisations_eV": 5.63, "polarisation_of_plasmon_and_onset": "along c", "lowest_plasmon_eV": 11.95, "interband_onset_eV": null, "reflectance_percent": {"450 nm": 66, "550 nm": 69, "633 nm": 69, "650 nm": 70}, "permittivity_at_633_nm": {"ε1": -12, "ε2": 17}, "interband_ε2": {"0.5 eV": 84, "0.75 eV": 68, "1 eV": 51, "1.25 eV": 37, "1.5 eV": 23, "2 eV": 17, "3 eV": 9.3, "5 eV": 3.9}, "plasmonic_quality_−ε1/ε2_at_633_nm": 0.72, "colour_CIELAB": {"L*": 86, "a*": -2, "b*": 2, "C*": 3}, "sunlight_absorbed_by_an_opaque_piece_percent": 27, "daylight_through_a_10_nm_film_percent": 23, "width_of_hyperbolic_range_eV": 0.0, "absorption_of_a_small_sphere_in_water_um2_per_um3": {"400 to 700 nm": 17, "700 to 1350 nm": 3.1}, "mean_interband_ε2_from_800_to_2500_nm": 51}, "ground_state": {"method": "r²SCAN", "program": "dft", "energy_above_hull_meV_per_atom": 68, "magnetic_order": "none"}, "notes_on_the_results": {"notes": ["The free electrons' plasma energy is 5.87 eV (5.6 across c and 6.3 along c). The plasmon is given for light polarised along c, where the crystal conducts best. That polarisation's ε₁ first rises through zero at 8.95 eV, but with an ε₂ of 2.2 that is too damped to count as a plasmon. With such a loss a zero counts only if its width is under a fifth of its energy, and this one's width is 4.81 eV. The lowest zero that is sharp, or has little loss, is the plasmon at 11.95 eV.", "For light polarised along c, the ε₂ of the transitions between bands is already over 1 at 0.3 eV, the lowest energy that is looked at, so no onset is given. A clear window, in which it stays under 1 just above the plasmon, is looked for only where the plasmon lies under 5 eV.", "At 633 nm, by axis, ε is −9.8 + 19i across c and −17 + 13i along c. Depending on the polarisation, it reflects 65% across c and 77% along c, a contrast of 12 points.", "Between 0.5 and 5 eV, a small sphere of it in water absorbs with its most prominent peak at 4.84 eV, where its cross-section for each volume is 111 μm² per μm³ and ε is −2.9 + 4.4i for the polarisation that absorbs most. The sphere's plasmon needs ε₁ near −3.5 and a small ε₂."]}, "run_times": {"this_property": ["r²SCAN single point with independent-particle optics (8 atoms, 500 k-points, 103 bands, k·p interpolation between the k-points): 65 s on 4 vCPUs (AMD EPYC)."]}}